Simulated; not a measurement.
{"formula": "MgPd12Bi3", "space_group": "P4/mmm", "property": "electric field gradients and quadrupole couplings", "method": {"name": "r²SCAN", "program": "dft", "known_error": "In our tests on 74 crystals, 83 quadrupole couplings of various elements lay typically 10% from the measured ones, and within 25% four times in five, though small ones can be far off."}, "notes": ["Spin–orbit coupling is left out, which can move the gradients at and beside Bi. In our tests it moved some heavy elements' by next to nothing, and Bi's in Bi₂Se₃ by over half."], "caution": "Some of these results are doubtful; see the notes after them.", "values": {"sites": null}, "structure": {"cell": {"a": 4.067, "c": 16.167}, "sites": [["Mg", "1a", 0, 0, 0], ["Pd", "1c", 0.5, 0.5, 0], ["Pd", "1d", 0.5, 0.5, 0.5], ["Pd", "2h", 0.5, 0.5, 0.25], ["Pd", "4i", 0, 0.5, 0.1178], ["Pd", "4i", 0, 0.5, 0.373], ["Bi", "1b", 0, 0, 0.5], ["Bi", "2g", 0, 0, 0.2379]], "relaxed_in": "r²SCAN", "starting_structure": "a calculated one from the Alexandria database"}, "ground_state": {"method": "r²SCAN", "program": "dft", "energy_above_hull_meV_per_atom": 3, "magnetic_order": "none"}, "notes_on_the_results": {"notes": ["The gradients are for atoms at rest. Vzz is the tensor's principal value of largest size, in 10²¹ V/m², and η its asymmetry. C_Q is the size of eQVzz/h, for ²⁰⁹Bi, which has spin 9/2 and Q = −422 mb (arXiv:2503.19488). A site's number counts its element's sites in the structure's order. None is given as a value, since a gradient at Bi didn't settle.", "The gradient at Bi1 didn't settle, since its Vzz of about +1.69 changes by 0.58 on a coarser mesh of k-points.", "At Bi2, Vzz = +4.02 along c and η = 0, so ²⁰⁹Bi has C_Q = 41.0 MHz and its highest NQR line at 6.83 MHz.", "By Löwdin's projections, Bi2's p orbital along the axis of Vzz holds 1.00 electrons, and the two across it 1.01 each on average. These counts move charge from anions to cations, so they compare only between sites with like neighbours, and to about 0.03 electron. In our tests an imbalance of under 0.2 electron followed the gradient poorly.", "Vzz at other sites: Mg +0.20, Pd1 −3.51, Pd2 −8.35, Pd3 −8.64, Pd4 −7.01, Pd5 −7.92.", "At another element's site that isn't called unsure, a coarser mesh of k-points may change the gradient by up to a quarter, or by 0.04 × 10²¹ V/m² where it is small."]}, "run_times": {"this_property": ["r²SCAN single point with electric field gradients (16 atoms, 726 k-points, 800 eV cutoff): 37 s on 16 vCPUs (AMD EPYC).", "r²SCAN single point with electric field gradients (16 atoms, 324 k-points, 800 eV cutoff): 2.2 min on 4 vCPUs (Intel Xeon).", "r²SCAN single point (16 atoms, 768 k-points): 38 s on 16 vCPUs (Intel Xeon).", "Together these used 29 vCPU-minutes."]}}